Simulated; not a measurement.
{"series": "Knocking In, kicked with any ligands of its own, off a rearranged form of amorphous InGaZnO₄ with OH, along the normal, after a modification (8 in the cell, or 6.9 per nm²)", "what_changes": "the modifier, and with it the site", "about": "These values are gathered from the members' own records, and the series may have further members that aren't given here. A pair of members is compared in the methods that have both. The methods disagree on it if two put it in opposite orders, each by more than any stated margin, and it's otherwise too close to tell if one is within that margin. Signs are counted likewise. A percentage is null where the mean size is within the margin. Agreement between methods doesn't show that they're right.", "quantities": [{"quantity": "the frozen removal energy, in eV", "methods_and_checks": ["In VASP, on few k-points. The energy to take the kicked atoms far away with every atom frozen, theirs and the slab's, as single points on the r²SCAN structure. The slab and the free atoms are each neutral, and each the lowest that a few starting spins led to. The other methods start from r²SCAN's electronic states, and only rVV10 has long-range dispersion. Nothing relaxes, so it's more than a desorption energy. It can't be measured."], "members": [{"member": "OH replaced by Br: InBr from atom 70, with 5 bonds to Br and O", "note": "Its own record lists doubts.", "r²SCAN": 6.59, "r²SCAN+rVV10": 7.03, "PBEsol": 6.29, "RPBE": 4.71, "HSE06": 6.7}, {"member": "added HF: In(OH₂) from atom 60, with 5 bonds to O", "note": "Its own record lists doubts.", "r²SCAN": 13.73, "r²SCAN+rVV10": 14.13, "PBEsol": 13.32, "RPBE": 11.26, "HSE06": 14.33}], "agreement": {"margin": 0.1, "all methods": {"on_each_member's_sign": {"agree": 2, "disagree": 0}, "on_each_pair's_order": {"agree": 1, "disagree": 0}}, "r²SCAN+rVV10 against r²SCAN": {"on_each_member's_sign": {"agree": 2, "disagree": 0}, "on_each_pair's_order": {"agree": 1, "disagree": 0}, "mean_difference": 0.42, "mean_absolute_difference_as_percent_of_the_mean_size": 4.1, "mean_absolute_difference_in_changes_between_members_as_percent_of_their_mean_size": 0.6}, "PBEsol against r²SCAN": {"on_each_member's_sign": {"agree": 2, "disagree": 0}, "on_each_pair's_order": {"agree": 1, "disagree": 0}, "mean_difference": -0.355, "mean_absolute_difference_as_percent_of_the_mean_size": 3.5, "mean_absolute_difference_in_changes_between_members_as_percent_of_their_mean_size": 1.5}, "RPBE against r²SCAN": {"on_each_member's_sign": {"agree": 2, "disagree": 0}, "on_each_pair's_order": {"agree": 1, "disagree": 0}, "mean_difference": -2.18, "mean_absolute_difference_as_percent_of_the_mean_size": 21.4, "mean_absolute_difference_in_changes_between_members_as_percent_of_their_mean_size": 8.3}, "HSE06 against r²SCAN": {"on_each_member's_sign": {"agree": 2, "disagree": 0}, "on_each_pair's_order": {"agree": 1, "disagree": 0}, "mean_difference": 0.355, "mean_absolute_difference_as_percent_of_the_mean_size": 3.5, "mean_absolute_difference_in_changes_between_members_as_percent_of_their_mean_size": 6.9}}}]}